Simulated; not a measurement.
{"material": "Si₀.₉₀₆₂₅Ge₀.₀₉₃₇₅/Si₀.₄₃₇₅Ge₀.₅₆₂₅ on Si₀.₄₃₇₅Ge₀.₅₆₂₅(001)", "family": "junctions of silicon, germanium and tin", "design": {"substrate": "Si0.4375Ge0.5625", "face": "001", "first": "Si0.90625Ge0.09375", "second": "Si0.4375Ge0.5625"}, "junction": "Si₀.₉₀₆₂₅Ge₀.₀₉₃₇₅/Si₀.₄₃₇₅Ge₀.₅₆₂₅ on Si₀.₄₃₇₅Ge₀.₅₆₂₅(001)", "substrate": "Si0.4375Ge0.5625", "face": "001", "method": "VASP. Each layer is strained to the substrate's lattice and relaxed in r²SCAN+rVV10. Its band edges are HSE06's, plus the shift that spin–orbit coupling gives the valence edge in r²SCAN. A superlattice of the two, relaxed in r²SCAN, lines them up. An alloy's conduction edge is the centre of its lowest unfolded valley. Its valence edge comes from the centre of its cell's three top levels, split again by the standard three-band formula, with its parents' calculated splitting under this strain and the cell's own strength of spin–orbit coupling.", "check_against_measurements": {"summary": "Against 19 measured junctions on (001), the barrier for holes missed by 0.10 eV on average, which passed narrowly. Most were measured by only one laboratory each, 17 have pure silicon as one side, and only three differ in tin, by up to 10%. The four barriers for electrons all join silicon to alloys with at most 35% germanium, so those in germanium-rich or tin alloys are unchecked, as are junctions of germanium with its tin alloys, the (110) face and the gaps.", "properties": {"barrier for holes": {"bar": "met", "least_change_taken_as_resolved": "0.2 eV"}, "barrier for electrons": {"bar": "missed, with only four measured junctions against the six needed, though those were 0.05 eV off on average", "least_change_taken_as_resolved": "0.2 eV"}}}, "limits": "The atoms are at rest and the interfaces abrupt. Each layer is taken as coherent and uniform, whether or not it could be grown so. This method's gaps are mostly too small, by up to about 0.3 eV in cubic III–V compounds, 0.5 in cubic II–VI ones and 0.9 in ZnO, so it can close a narrow gap that is really open. Against the centre of the top levels in cells of 256 atoms, in r²SCAN without spin–orbit coupling, an alloy's valence edge was mostly within 0.04 eV, but up to 0.12 too low in alloys of very unlike anions, whose highest, partly localised level lay up to 0.18 above it. The small cell also mixes the valleys, so the conduction edge can lie 0.3 eV above the cell's lowest level, and is then uncertain by about 0.1.", "definition": "A barrier is the step in energy that a carrier meets in passing from the first layer into the second, as the mean of the superlattice's two interfaces. For electrons it is the second layer's conduction edge less the first's, and for holes the first layer's valence edge less the second's.", "barriers_eV": {"HSE06": {"electrons": 0.431, "holes": -0.19}, "HSE06 with spin–orbit coupling": {"electrons": 0.431, "holes": -0.25}}, "alignment_as_calculated": "of type II, with electrons in the first layer and holes in the second, whose edges lie 0.53 eV apart", "first_layer": {"material": "Si0.90625Ge0.09375", "cell": "one special quasirandom structure of 32 atoms", "unstrained_a_by_Vegards_law_A": 5.452, "mean_strain_in_plane_percent": 1.89, "strain_along_growth_axis_percent": -1.52, "mean_tensile_stress_in_plane_GPa": 3.3, "mean_bond_lengths_A": {"Ge–Ge": 2.447, "Si–Ge": 2.405, "Si–Si": 2.373}, "band_gap_eV": {"HSE06": 0.78, "HSE06 with spin–orbit coupling": 0.776}, "HSE06_valleys_above_conduction_edge_eV": {"Δ": [0.32, 0.32, 0.0], "X": [0.42, 0.43, 0.16], "L": [1.01, 1.01, 1.02, 1.01], "Γ": [2.24]}, "splitting_of_top_two_valence_bands_from_its_parents_under_this_strain_eV": 0.219, "small_cells_own_highest_level_above_the_valence_edge_eV": 0.001, "structure_before_relaxing": {"cell_A": [[7.856, 0.0, 0.0], [0.0, 7.856, 0.0], [0.0, 0.0, 10.714]], "symbols": ["Si", "Si", "Si", "Si", "Si", "Si", "Si", "Si", "Si", "Si", "Si", "Si", "Si", "Si", "Si", "Si", "Si", "Si", "Si", "Si", "Si", "Si", "Ge", "Si", "Si", "Si", "Si", "Si", "Si", "Ge", "Si", "Ge"], "positions_A": [[0.0, 0.0, 0.67], [1.964, 0.0, 2.009], [1.964, 1.964, 3.348], [0.0, 1.964, 4.687], [0.0, 0.0, 6.027], [1.964, 0.0, 7.366], [1.964, 1.964, 8.705], [0.0, 1.964, 10.044], [0.0, 3.928, 0.67], [1.964, 3.928, 2.009], [1.964, 5.892, 3.348], [0.0, 5.892, 4.687], [0.0, 3.928, 6.027], [1.964, 3.928, 7.366], [1.964, 5.892, 8.705], [0.0, 5.892, 10.044], [3.928, 0.0, 0.67], [5.892, 0.0, 2.009], [5.892, 1.964, 3.348], [3.928, 1.964, 4.687], [3.928, 0.0, 6.027], [5.892, 0.0, 7.366], [5.892, 1.964, 8.705], [3.928, 1.964, 10.044], [3.928, 3.928, 0.67], [5.892, 3.928, 2.009], [5.892, 5.892, 3.348], [3.928, 5.892, 4.687], [3.928, 3.928, 6.027], [5.892, 3.928, 7.366], [5.892, 5.892, 8.705], [3.928, 5.892, 10.044]]}, "structure_after_relaxing": {"cell_A": [[7.856, 0.0, 0.0], [0.0, 7.856, 0.0], [0.0, 0.0, 10.738]], "symbols": ["Si", "Si", "Si", "Si", "Si", "Si", "Si", "Si", "Si", "Si", "Si", "Si", "Si", "Si", "Si", "Si", "Si", "Si", "Si", "Si", "Si", "Si", "Ge", "Si", "Si", "Si", "Si", "Si", "Si", "Ge", "Si", "Ge"], "positions_A": [[0.007, -0.002, 0.681], [1.961, 0.0, 2.024], [1.961, 1.96, 3.356], [0.004, 1.96, 4.693], [0.004, -0.001, 6.03], [1.96, 0.002, 7.378], [1.963, 1.963, 8.725], [0.028, 1.961, 10.092], [0.004, 3.931, 0.675], [1.961, 3.928, 2.023], [1.964, 5.895, 3.35], [0.008, 5.895, 4.687], [0.029, 3.928, 6.009], [1.96, 3.925, 7.377], [1.939, 5.893, 8.704], [0.004, 5.896, 10.07], [3.92, 0.022, 0.702], [5.895, 0.004, 2.019], [5.895, 1.964, 3.362], [3.924, 1.96, 4.694], [3.924, -0.005, 6.036], [5.896, -0.021, 7.358], [5.892, 1.938, 8.747], [3.899, 1.961, 10.093], [3.924, 3.908, 0.696], [5.895, 3.924, 2.018], [5.892, 5.892, 3.355], [3.921, 5.895, 4.688], [3.9, 3.931, 6.015], [5.896, 3.951, 7.355], [5.916, 5.917, 8.724], [3.924, 5.897, 10.071]]}}, "second_layer": {"material": "Si0.4375Ge0.5625", "cell": "one special quasirandom structure of 32 atoms", "unstrained_a_by_Vegards_law_A": 5.555, "mean_strain_in_plane_percent": 0.0, "strain_along_growth_axis_percent": -0.26, "mean_tensile_stress_in_plane_GPa": 0.3, "mean_bond_lengths_A": {"Ge–Ge": 2.439, "Si–Ge": 2.398, "Si–Si": 2.36}, "band_gap_eV": {"HSE06": 1.022, "HSE06 with spin–orbit coupling": 0.958}, "HSE06_valleys_above_conduction_edge_eV": {"Δ": [0.05, 0.05, 0.0], "X": [0.17, 0.18, 0.12], "L": [0.37, 0.38, 0.38, 0.36], "Γ": [1.29]}, "splitting_of_top_two_valence_bands_from_its_parents_under_this_strain_eV": 0.0, "small_cells_own_highest_level_above_the_valence_edge_eV": 0.004, "structure_before_relaxing": {"cell_A": [[7.856, 0.0, 0.0], [0.0, 7.856, 0.0], [0.0, 0.0, 11.11]], "symbols": ["Si", "Ge", "Ge", "Si", "Si", "Si", "Ge", "Si", "Ge", "Ge", "Si", "Si", "Ge", "Ge", "Si", "Ge", "Ge", "Si", "Ge", "Si", "Ge", "Si", "Ge", "Ge", "Ge", "Ge", "Si", "Ge", "Ge", "Si", "Si", "Ge"], "positions_A": [[0.0, 0.0, 0.694], [1.964, 0.0, 2.083], [1.964, 1.964, 3.472], [0.0, 1.964, 4.861], [0.0, 0.0, 6.249], [1.964, 0.0, 7.638], [1.964, 1.964, 9.027], [0.0, 1.964, 10.416], [0.0, 3.928, 0.694], [1.964, 3.928, 2.083], [1.964, 5.892, 3.472], [0.0, 5.892, 4.861], [0.0, 3.928, 6.249], [1.964, 3.928, 7.638], [1.964, 5.892, 9.027], [0.0, 5.892, 10.416], [3.928, 0.0, 0.694], [5.892, 0.0, 2.083], [5.892, 1.964, 3.472], [3.928, 1.964, 4.861], [3.928, 0.0, 6.249], [5.892, 0.0, 7.638], [5.892, 1.964, 9.027], [3.928, 1.964, 10.416], [3.928, 3.928, 0.694], [5.892, 3.928, 2.083], [5.892, 5.892, 3.472], [3.928, 5.892, 4.861], [3.928, 3.928, 6.249], [5.892, 3.928, 7.638], [5.892, 5.892, 9.027], [3.928, 5.892, 10.416]]}, "structure_after_relaxing": {"cell_A": [[7.856, 0.0, 0.0], [0.0, 7.856, 0.0], [0.0, 0.0, 11.081]], "symbols": ["Si", "Ge", "Ge", "Si", "Si", "Si", "Ge", "Si", "Ge", "Ge", "Si", "Si", "Ge", "Ge", "Si", "Ge", "Ge", "Si", "Ge", "Si", "Ge", "Si", "Ge", "Ge", "Ge", "Ge", "Si", "Ge", "Ge", "Si", "Si", "Ge"], "positions_A": [[-0.029, 0.013, 0.692], [1.93, -0.022, 2.083], [1.957, 1.955, 3.52], [-0.008, 1.933, 4.892], [-0.001, -0.014, 6.233], [1.931, -0.022, 7.601], [1.926, 1.925, 9.006], [-0.009, 1.931, 10.41], [-0.001, 3.912, 0.665], [1.951, 3.951, 2.112], [1.928, 5.902, 3.488], [-0.006, 5.925, 4.838], [-0.031, 3.942, 6.205], [1.951, 3.949, 7.628], [1.954, 5.928, 8.976], [-0.008, 5.926, 10.355], [3.959, -0.016, 0.721], [5.926, -0.022, 2.083], [5.9, 1.925, 3.491], [3.936, 1.951, 4.867], [3.928, 0.014, 6.261], [5.923, -0.022, 7.6], [5.93, 1.956, 8.976], [3.936, 1.952, 10.385], [3.928, 3.946, 0.692], [5.905, 3.951, 2.111], [5.93, 5.929, 3.462], [3.936, 5.905, 4.81], [3.958, 3.913, 6.233], [5.905, 3.949, 7.625], [5.901, 5.899, 8.948], [3.935, 5.907, 10.324]]}}, "superlattice_before_relaxing": {"cell_A": [[7.856, 0.0, 0.0], [0.0, 7.856, 0.0], [0.0, 0.0, 32.728]], "symbols": ["Si", "Si", "Si", "Si", "Si", "Si", "Si", "Si", "Si", "Si", "Si", "Si", "Si", "Si", "Si", "Si", "Si", "Si", "Si", "Si", "Si", "Si", "Ge", "Si", "Si", "Si", "Si", "Si", "Si", "Ge", "Si", "Ge", "Si", "Si", "Si", "Si", "Si", "Si", "Si", "Si", "Si", "Si", "Si", "Si", "Si", "Si", "Si", "Si", "Si", "Ge", "Ge", "Si", "Si", "Si", "Ge", "Si", "Ge", "Ge", "Si", "Si", "Ge", "Ge", "Si", "Ge", "Ge", "Si", "Ge", "Si", "Ge", "Si", "Ge", "Ge", "Ge", "Ge", "Si", "Ge", "Ge", "Si", "Si", "Ge", "Si", "Ge", "Ge", "Si", "Ge", "Ge", "Si", "Si", "Ge", "Si", "Ge", "Si", "Ge", "Ge", "Si", "Ge"], "positions_A": [[0.007, 7.854, 0.681], [1.961, 0.0, 2.024], [1.961, 1.96, 3.356], [0.004, 1.96, 4.693], [0.004, 7.855, 6.03], [1.96, 0.002, 7.378], [1.963, 1.963, 8.725], [0.028, 1.961, 10.092], [0.004, 3.931, 0.675], [1.961, 3.928, 2.023], [1.964, 5.895, 3.35], [0.008, 5.895, 4.687], [0.029, 3.928, 6.009], [1.96, 3.925, 7.377], [1.939, 5.893, 8.704], [0.004, 5.896, 10.07], [3.92, 0.022, 0.702], [5.895, 0.004, 2.019], [5.895, 1.964, 3.362], [3.924, 1.96, 4.694], [3.924, 7.851, 6.036], [5.896, 7.835, 7.358], [5.892, 1.938, 8.747], [3.899, 1.961, 10.093], [3.924, 3.908, 0.696], [5.895, 3.924, 2.018], [5.892, 5.892, 3.355], [3.921, 5.895, 4.688], [3.9, 3.931, 6.015], [5.896, 3.951, 7.355], [5.916, 5.917, 8.724], [3.924, 5.897, 10.071], [0.007, 7.854, 11.419], [1.961, 0.0, 12.762], [1.961, 1.96, 14.094], [0.004, 1.96, 15.431], [0.004, 3.931, 11.413], [1.961, 3.928, 12.761], [1.964, 5.895, 14.087], [0.008, 5.895, 15.424], [3.92, 0.022, 11.439], [5.895, 0.004, 12.756], [5.895, 1.964, 14.099], [3.924, 1.96, 15.432], [3.924, 3.908, 11.433], [5.895, 3.924, 12.756], [5.892, 5.892, 14.093], [3.921, 5.895, 15.425], [7.827, 0.013, 16.799], [1.93, 7.834, 18.189], [1.957, 1.955, 19.626], [7.848, 1.933, 20.998], [7.855, 7.842, 22.34], [1.931, 7.834, 23.708], [1.926, 1.925, 25.113], [7.847, 1.931, 26.516], [7.855, 3.912, 16.771], [1.951, 3.951, 18.219], [1.928, 5.902, 19.595], [7.85, 5.925, 20.945], [7.825, 3.942, 22.311], [1.951, 3.949, 23.735], [1.954, 5.928, 25.082], [7.848, 5.926, 26.461], [3.959, 7.84, 16.827], [5.926, 7.834, 18.19], [5.9, 1.925, 19.598], [3.936, 1.951, 20.974], [3.928, 0.014, 22.368], [5.923, 7.834, 23.707], [5.93, 1.956, 25.083], [3.936, 1.952, 26.491], [3.928, 3.946, 16.799], [5.905, 3.951, 18.217], [5.93, 5.929, 19.569], [3.936, 5.905, 20.917], [3.958, 3.913, 22.339], [5.905, 3.949, 23.732], [5.901, 5.899, 25.055], [3.935, 5.907, 26.431], [7.827, 0.013, 27.88], [1.93, 7.834, 29.27], [1.957, 1.955, 30.707], [7.848, 1.933, 32.079], [7.855, 3.912, 27.852], [1.951, 3.951, 29.299], [1.928, 5.902, 30.676], [7.85, 5.925, 32.026], [3.959, 7.84, 27.908], [5.926, 7.834, 29.271], [5.9, 1.925, 30.679], [3.936, 1.951, 32.054], [3.928, 3.946, 27.88], [5.905, 3.951, 29.298], [5.93, 5.929, 30.65], [3.936, 5.905, 31.997]]}, "superlattice_after_relaxing": {"cell_A": [[7.856, 0.0, 0.0], [0.0, 7.856, 0.0], [0.0, 0.0, 32.728]], "symbols": ["Si", "Si", "Si", "Si", "Si", "Si", "Si", "Si", "Si", "Si", "Si", "Si", "Si", "Si", "Si", "Si", "Si", "Si", "Si", "Si", "Si", "Si", "Ge", "Si", "Si", "Si", "Si", "Si", "Si", "Ge", "Si", "Ge", "Si", "Si", "Si", "Si", "Si", "Si", "Si", "Si", "Si", "Si", "Si", "Si", "Si", "Si", "Si", "Si", "Si", "Ge", "Ge", "Si", "Si", "Si", "Ge", "Si", "Ge", "Ge", "Si", "Si", "Ge", "Ge", "Si", "Ge", "Ge", "Si", "Ge", "Si", "Ge", "Si", "Ge", "Ge", "Ge", "Ge", "Si", "Ge", "Ge", "Si", "Si", "Ge", "Si", "Ge", "Ge", "Si", "Ge", "Ge", "Si", "Si", "Ge", "Si", "Ge", "Si", "Ge", "Ge", "Si", "Ge"], "positions_A": [[-0.003, 7.851, 0.678], [1.963, 0.001, 2.007], [1.963, 1.961, 3.342], [0.006, 1.961, 4.682], [0.006, 7.856, 6.022], [1.96, 0.003, 7.372], [1.963, 1.964, 8.719], [0.03, 1.961, 10.086], [-0.006, 3.934, 0.673], [1.965, 3.927, 2.004], [1.966, 5.895, 3.335], [0.012, 5.894, 4.679], [0.03, 3.927, 6.001], [1.96, 3.925, 7.371], [1.94, 5.892, 8.697], [0.006, 5.896, 10.065], [3.932, 0.016, 0.693], [5.894, -0.002, 2.024], [5.893, 1.965, 3.356], [3.923, 1.96, 4.687], [3.922, 7.852, 6.029], [5.896, 7.834, 7.351], [5.892, 1.938, 8.742], [3.897, 1.963, 10.089], [3.935, 3.914, 0.677], [5.892, 3.93, 2.019], [5.891, 5.891, 3.359], [3.917, 5.894, 4.683], [3.898, 3.931, 6.009], [5.896, 3.951, 7.348], [5.916, 5.916, 8.72], [3.922, 5.894, 10.069], [0.011, 7.855, 11.413], [1.961, 0.0, 12.763], [1.956, 1.957, 14.103], [-0.006, 1.935, 15.436], [0.007, 3.93, 11.407], [1.955, 3.927, 12.769], [1.96, 5.898, 14.097], [-0.008, 5.92, 15.423], [3.917, 0.022, 11.433], [5.894, 0.006, 12.741], [5.898, 1.96, 14.09], [3.932, 1.962, 15.419], [3.921, 3.906, 11.437], [5.9, 3.921, 12.748], [5.895, 5.895, 14.073], [3.934, 5.894, 15.404], [7.831, -0.004, 16.792], [1.935, 7.834, 18.184], [1.956, 1.954, 19.627], [7.848, 1.931, 20.999], [7.855, 7.841, 22.34], [1.93, 7.834, 23.711], [1.924, 1.922, 25.121], [7.846, 1.929, 26.529], [7.853, 3.93, 16.775], [1.954, 3.949, 18.218], [1.933, 5.902, 19.593], [7.849, 5.928, 20.938], [7.824, 3.944, 22.31], [1.95, 3.95, 23.739], [1.954, 5.93, 25.088], [7.847, 5.927, 26.469], [3.954, 7.849, 16.795], [5.92, 7.836, 18.176], [5.901, 1.921, 19.596], [3.937, 1.95, 20.974], [3.928, 0.016, 22.372], [5.925, 7.834, 23.71], [5.932, 1.955, 25.09], [3.937, 1.949, 26.501], [3.93, 3.935, 16.789], [5.902, 3.949, 18.221], [5.925, 5.933, 19.563], [3.937, 5.907, 20.92], [3.959, 3.913, 22.343], [5.906, 3.949, 23.737], [5.902, 5.901, 25.06], [3.936, 5.91, 26.437], [7.824, 0.012, 27.896], [1.927, 7.832, 29.288], [1.96, 1.959, 30.718], [7.85, 1.962, 32.089], [7.856, 3.913, 27.864], [1.956, 3.954, 29.308], [1.929, 5.898, 30.695], [7.852, 5.895, 32.053], [3.961, 7.838, 27.927], [5.928, 7.832, 29.298], [5.898, 1.936, 30.694], [3.936, 1.956, 32.081], [3.928, 3.948, 27.882], [5.9, 3.954, 29.305], [5.93, 5.919, 30.674], [3.934, 5.902, 32.03]]}, "run_times": ["r²SCAN+rVV10 relaxation of a strained layer in VASP, 2 runs (32 atoms): 848 to 1,129 s each on 16 vCPUs (AMD EPYC).", "r²SCAN and HSE06 levels of a strained layer in VASP, 2 runs (32 atoms): 698 to 2,264 s each on 16 vCPUs (AMD EPYC, Intel Xeon).", "r²SCAN levels of a strained layer, without and with spin–orbit coupling, in VASP, 2 runs (32 atoms): 357 to 463 s each on 16 vCPUs (AMD EPYC, Intel Xeon).", "r²SCAN relaxation of the superlattice in VASP (96 atoms): 722 s on 60 vCPUs (Intel Xeon)."]}